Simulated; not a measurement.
{"formula": "Sr7Ca2", "space_group": "P-62m", "property": "electric field gradients and quadrupole couplings", "method": {"name": "r²SCAN", "program": "dft", "known_error": "In our tests on 74 crystals, none a known magnet or with a U, 83 quadrupole couplings lay typically 10% from the measured ones, but small ones can be far off, and in four salts with nearly degenerate d orbitals Fe's Mössbauer splittings were mostly 1.6 to 3 times too large."}, "notes": ["The gradients are those of the magnetic state, whose order, uneven filling of the orbitals or slight distortion can give a site a gradient or an asymmetry that the structure's symmetry forbids."], "caution": "Some of these results are doubtful; see the notes after them.", "structure": {"cell": {"a": 11.631, "c": 4.144}, "sites": [["Sr", "1a", 0, 0, 0], ["Sr", "3f", 0.3602, 0, 0], ["Sr", "3g", 0.6871, 0, 0.5], ["Ca", "2d", "1/3", "2/3", 0.5]], "relaxed_in": "r²SCAN", "starting_structure": "a calculated one from the Alexandria database"}, "values": {"sites": null}, "ground_state": {"method": "r²SCAN", "program": "dft", "energy_above_hull_meV_per_atom": 24, "magnetic_order": "antiferromagnetic"}, "notes_on_the_results": {"notes": ["The gradients are for atoms at rest. Vzz is the tensor's principal value of largest size, in 10²¹ V/m², and η its asymmetry. C_Q is the size of eQVzz/h, for ⁴³Ca, which has spin 7/2 and Q = −40.8 mb (Stone, IAEA, INDC(NDS)-0833, 2021). A site's number counts its element's sites in the structure's order. None is given as a value, since a gradient at Ca didn't settle.", "The gradient at Ca didn't settle, since its Vzz of about −0.46 changes by 0.24 on a coarser mesh of k-points.", "Vzz at other sites: Sr1 −1.06, Sr2 +0.26 to +1.51, Sr3 −1.41 to −0.84 (with η = 0.95, so of unsure sign). Vzz at Sr is unsure, since it changes much with the k-points.", "At another element's site that isn't called unsure, a coarser mesh of k-points may change the gradient by up to a quarter, or by 0.04 × 10²¹ V/m² where it is small.", "The remaining notes are on the crystal's structure and ground state.", "Another structure of this formula, one from Alexandria in space group P-31m, lies 7 meV per atom below the crystal.", "Only some starts reach its moments, and DFT often gives such a metal moments that the real one lacks, so this one's may not be real.", "In its magnetic order, a distortion shifts atoms by up to 0.03 Å, which is averaged out in the structure that is given."]}, "run_times": {"this_property": ["r²SCAN single point with electric field gradients, 2 runs (18 atoms, spin-polarised): 20 min (96 k-points) and 47 min (192 k-points) on 16 vCPUs (AMD EPYC)."]}}